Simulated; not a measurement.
{"formula": "Tl3AgMn2Cl9", "space_group": "P-3m1", "property": "band gap", "method": {"name": "HSE06, without phonons or spin–orbit coupling", "program": "dft", "known_error": "In our tests HSE06 and r²SCAN disagreed on which magnets are half-metals, as on Co₂MnSi and Co₂FeSi, and we have no test of one spin's gap against measurement."}, "notes": ["HSE06 exaggerates a metal's splitting of the spins, and can make a half-metal of one that really has no such gap, or no moments.", "The calculation keeps the crystal's symmetry, so it could miss a gap that needs orbitals or charges to order, or atoms to pair.", "The remaining notes are on the crystal's structure and ground state.", "r²SCAN+U+rVV10 can choose the wrong magnetic order, or give one to a crystal that really has none."], "caution": "The crystal's structure or ground state is in some doubt; see the notes after the results.", "structure": {"cell": {"a": 7.056, "c": 8.664}, "sites": [["Tl", "1a", 0, 0, 0], ["Tl", "2d", "1/3", "2/3", 0.346], ["Ag", "1b", 0, 0, 0.5], ["Mn", "2d", "1/3", "2/3", 0.8349], ["Cl", "3e", 0.5, 0, 0], ["Cl", "6i", 0.171, 0.829, 0.674]], "relaxed_in": "r²SCAN+U+rVV10 (U = 1.7 eV on Mn)", "starting_structure": "a calculated one from the Alexandria database"}, "values": {"band_gap_eV": 0.0, "gap_of_one_spin_eV": 5.11, "sizes_of_the_largest_moments_within_atomic_spheres_μB": {"Mn": 4.28, "Ag": 0.17}}, "ground_state": {"method": "r²SCAN+U+rVV10", "program": "dft", "energy_above_hull_meV_per_atom": 17, "band_gap_eV": 0.0, "band_gap_with_spin_orbit_eV": 0.0, "magnetic_order": "ferromagnetic"}, "notes_on_the_results": {"notes": ["It is a half-metal in HSE06: the minority spin has a gap of 5.11 eV, with the Fermi level about 1.3 eV above the gap's lower edge.", "In r²SCAN+U+rVV10 it is a half-metal too.", "The remaining notes are on the crystal's structure and ground state.", "The ground state's Fermi level lies about 0.6 eV below a gap of about 2.7 eV, with 1 hole between them for every 15 atoms.", "The crystal comes out as a metal with its U, which suits insulators: a U favours moments, and an order of charges or orbitals that would open a gap can be missed."]}, "run_times": {"this_property": ["HSE06 single point with band energies (15 atoms, 4×4×4 k-mesh, bands at 6 k-points, spin-polarised): 3.0 min on 16 vCPUs (Intel Xeon).", "HSE06 single point with band energies (15 atoms, 4×4×4 k-mesh, bands at 6 k-points, spin-polarised): 1.7 min on 32 vCPUs (Intel Xeon).", "PBEsol+U single point, 2 runs (15 atoms, 9 k-points, spin-polarised): 9 to 10 s each on 4 vCPUs (Intel Xeon).", "PBEsol+U search for the lowest filling of the orbitals (15 atoms, 9 k-points, spin-polarised, light settings): 11 s on 4 vCPUs (Intel Xeon).", "Together these used 1.7 vCPU-hours."]}}